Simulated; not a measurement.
{"formula": "Cs4RbCa3Br12", "space_group": "Im-3m", "property": "Bader charges", "method": {"name": "r²SCAN+rVV10, with Bader's analysis of the density", "program": "our DFT code", "known_error": "In our tests on over 100 crystals, our DFT code's and VASP's mean charges of an element differed by 0.01 e in the median, and by about 0.3 e at most, in perchlorates, where our DFT code's match a calculation with all the electrons."}, "notes": ["A Bader charge is not an oxidation state: in a salt it's usually smaller, and in an alloy it also counts how the atoms share the space.", "Our own script averages the atoms' charges, and gives any maximum of the density on a bond between two like atoms of a non-metal or metalloid to those atoms.", "Electrons between the atoms, as in an electride, count as an atom's unless the density has a maximum there."], "caution": "The crystal's structure or ground state is in some doubt; see the notes after the results.", "values": {"mean_charges_e": {"Cs": 0.89, "Rb": 0.8, "Ca": 1.55, "Br": -0.75}, "mean_basin_volumes_Å3": {"Cs": 44.4, "Rb": 23.7, "Ca": 13.3, "Br": 44.7}}, "structure": {"cell": {"a": 11.621}, "sites": [["Cs", "8c", 0.25, 0.25, 0.25], ["Rb", "2a", 0, 0, 0], ["Ca", "6b", 0, 0.5, 0.5], ["Br", "12d", 0.25, 0, 0.5], ["Br", "12e", 0.2653, 0, 0]], "relaxed_in": "r²SCAN+rVV10", "starting_structure": "a calculated one from the Alexandria database"}, "ground_state": {"method": "r²SCAN+rVV10", "program": "our DFT code", "energy_above_hull_meV_per_atom": 97, "magnetic_order": "none"}, "notes_on_the_results": {"notes": ["The remaining notes are on the crystal's structure and ground state.", "The ground state's Fermi level lies less than 0.1 eV below a gap of about 5.0 eV, with 1 hole between them for every 20 atoms. A functional without exact exchange, or a high symmetry, can spread out a carrier that the real crystal traps.", "In our runs, under 1% of the halogen-rich crystals that began from a measured structure were metals without moments. So the real crystal may distort, split its valences or take moments, and have a gap, though HSE06 seldom opened one in such a metal's own structure."]}, "run_times": {"this_property": ["Our DFT code, r²SCAN+rVV10 single point with Bader charges (20 atoms, 5×5×5 k-mesh): 22 s on 16 vCPUs (Intel Xeon)."]}}